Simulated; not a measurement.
{"formula": "Sr2Mn3Bi2O2", "space_group": "I4/mmm", "property": "orbital make-up of the electronic states", "method": {"name": "r²SCAN, with Löwdin's projections of the states", "program": "our DFT code", "known_error": "In our tests on 61 crystals, our DFT code and VASP agreed within 0.05 eV on a centre and 1 point on a share nine times in ten, but another choice of orbitals often changes a share by 10 to 60% of itself, and typically moves a centre by 0.1 eV, or by 0.3 for an early metal's d and 0.7 for a metal's p."}, "notes": ["Our DFT code projects the states on free atoms' orbitals, made orthogonal by Löwdin's method, and our own script averages over energy, so counts and shares are approximate.", "A shell's centre is the mean energy of the middle 80% of its filled states, over all its element's atoms, and its marks are the means around their 10% and 90% points. Its count includes its share of the bonds, so a formally empty shell has one too.", "What a shell has below the lowest energy that is counted, as in the 2s bands of N, O and F, is left out, so its count can be short.", "Energies are from the Fermi level, and states are counted down to −12 eV, or −17 for Bi 6s. A shell may have gaps between its marks, so its centre is a mean and needn't be a level. Weight in a distant band can pull a mark far out, and the centre too.", "Densities of states are of both spins, and are converged to about 5%, except beside narrow peaks and in dips. Those at the Fermi level are averaged over about 0.1 eV, so beside a steep edge they take in its tail.", "The rest of the states lies in shells that aren't named, such as most elements' outer s, or in no orbital, as between the atoms. Most metals' empty p shells aren't projected on, so their neighbours' counts and shares take in part of that weight.", "The empty d shell of Sr is projected on for the shares, and not for the counts.", "The d shell of Sr is wide enough to take in part of the neighbours' states, so its weight at the Fermi level can be too high.", "These states are calculated without spin–orbit coupling, which would split Bi 6p.", "The remaining notes are on the crystal's structure and ground state.", "r²SCAN can give a metal moments that are too large, or that the real one lacks, and can choose the wrong order.", "r²SCAN's large moments on Mn made several metals' volumes over 5% too large in our tests."], "caution": "The crystal's structure or ground state is in some doubt; see the notes after the results.", "values": {"filled_shells": {"Mn 3d": {"electrons_per_atom": 5.4, "centre_eV": -3.98, "lower_mark_eV": -5.3, "upper_mark_eV": -2.0}, "Bi 6s": {"electrons_per_atom": 1.8, "centre_eV": -11.8, "lower_mark_eV": -12.2, "upper_mark_eV": -9.1}, "Bi 6p": {"electrons_per_atom": 4.5, "centre_eV": -3.21, "lower_mark_eV": -5.3, "upper_mark_eV": -1.5}, "O 2p": {"electrons_per_atom": 5.3, "centre_eV": -4.66, "lower_mark_eV": -6.1, "upper_mark_eV": -3.0}}, "states_at_the_fermi_level_per_eV_per_atom": 0.18, "mean_states_per_eV_per_atom_in_ranges_from_the_fermi_level": {"−1.5 to 0 eV": 0.14, "−0.3 to 0 eV": 0.055, "0 to 0.3 eV": 0.39, "0 to 1.5 eV": 0.69}, "shares_at_the_fermi_level_percent": {"Mn 3d": 61, "Sr 4d": 11, "O 2p": 6, "Bi 6p": 1, "the rest": 20}, "states_at_the_fermi_level_per_eV_per_atom_of_its_element": {"Sr 4d": 0.094, "Mn 3d": 0.33, "Bi 6s": 0.003, "Bi 6p": 0.007, "O 2p": 0.052}}, "structure": {"cell": {"a": 4.264, "c": 20.61}, "sites": [["Sr", "4e", 0, 0, 0.4226], ["Mn", "2a", 0, 0, 0], ["Mn", "4d", 0, 0.5, 0.25], ["Bi", "4e", 0, 0, 0.1623], ["O", "4c", 0, 0.5, 0]], "relaxed_in": "r²SCAN", "starting_structure": "a calculated one from the Materials Project"}, "ground_state": {"method": "r²SCAN", "program": "our DFT code", "energy_above_hull_meV_per_atom": 4, "magnetic_order": "antiferromagnetic"}, "notes_on_the_results": {"notes": ["Within 1.5 eV of the Fermi level the density of states, per eV and atom and averaged over about 0.1 eV, is highest (1.15) at +1.25 eV. Within 1.5 eV of the Fermi level it is lowest (0.027) at −0.30 eV.", "The remaining notes are on the crystal's structure and ground state.", "In its magnetic order, a distortion strains the crystal by up to 0.3%, which is averaged out in the structure that is given.", "The ground state's bands, in r²SCAN, touch or overlap only slightly, and that functional can close a real gap."]}, "run_times": {"this_property": ["Our DFT code, r²SCAN single point with density of states, 2 runs (18 atoms, 192 k-points, 960-point k-mesh for the density of states, spin-polarised): 63 to 86 s each on 16 vCPUs (AMD EPYC).", "Of these, the runs added for the analysis of the shells (methods run: r²SCAN) used 23 vCPU-minutes.", "Of these, the runs added for the analysis of the Fermi level (methods run: r²SCAN) used 17 vCPU-minutes.", "A calculation may also rest on runs that weren't added for it."]}}